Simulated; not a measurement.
{"layers_of": "SiH3", "formula": "SiH3", "series": "Only the coverage changes.", "face": "NiSi(111)", "about": "Part of a network of reactions for the thermal atomic layer deposition of NiSi on itself. The slab was cut from the crystal at rev-vdW-DF2's lattice (a = 5.156, b = 3.364, c = 5.600 Å), and is 8.2 Å thick, with its lowest 57% of atoms held and Ni and Si outermost. In rev-vdW-DF2 it had the lowest surface energy, by only 1 to 3%, of 39 endings of 9 low-index faces that aren't polar, each in its smallest cell, at chemical potentials midway between those of the film's equilibria with its two neighbouring solids. In rev-vdW-DF2's tests of this slab with Cl, CO and an adatom, a finer k-mesh than the energies' moved an energy of adsorption by up to 0.01 eV (0.8%), a wider cell (where the site was the same) by 0.009 eV (0.7%), and more held layers by 0.03 eV (2.3%), where the percentages are of those energies' mean size.", "method": "Plane-wave PAW DFT in our DFT code. rev-vdW-DF2 made the structures and vibrations, from starts that learned potentials proposed, and r²SCAN+rVV10, optB88-vdW and RPBE are single points on those structures. optB88-vdW is close kin to rev-vdW-DF2, so their agreement shows little. RPBE has no dispersion, so it binds large fragments too weakly, to the slab and to each other. A star marks what is adsorbed. Energies are electronic, with no zero-point energy unless they say so. PET-MAD ran with D3 dispersion. The slab is Ni42Si48, with its lowest 51 atoms held, in a cell of 1.16 nm² by 25 Å, with a dipole correction. Its k-mesh is 2×2 shifted for structures and 3×3 shifted for energies, which are extrapolated from a Gaussian smearing of 0.2 eV. Each energy had a search for lower electronic states. rev-vdW-DF2's also tested for a magnet, and the other methods have spin only where it found one. Each layer is the lowest that was found with every copy whole and touching the slab, and with no atom of the slab over about 1.8 Å from its site. It has to repeat with the cell, so an order that doesn't fit is missed. Copies may not come within bonding distance, of about 1.25 single bonds, except by metal, Si or B atoms, or as bare P. Nothing here tests a layer against breaking up, or against a compound of the film.", "known_errors": ["Against 9 binding energies of H, O and small molecules on Ru, Rh and Ir, derived from measurements, the mean absolute error was 0.33 eV (29% of the mean size) in rev-vdW-DF2, 0.49 (43%) in r²SCAN+rVV10, 0.33 (29%) in optB88-vdW and 0.29 (25%) in RPBE. In rev-vdW-DF2, all of them were too strong. RPBE's error is mostly that of NH₃ and two alkanes, which it binds too weakly or not at all. In rev-vdW-DF2, 7 differences between them of over 0.2 eV (0.61 on average) were 25% off, and 100% had the right sign. So rev-vdW-DF2 missed our pass mark (0.2 eV and 25%, with differences under 50% off and 85% right in sign). Trends between faces are barely tested. No measured case had a halogen, a precursor or a large ligand, or was on Mo or a compound.", "Against the 7 densest layers seen in vacuum on Ru and Rh, the mean absolute error was 0.10 of a layer (17% of the mean size) in rev-vdW-DF2, 0.14 (23%) in r²SCAN+rVV10, 0.10 (17%) in optB88-vdW and 0.08 (14%) in RPBE. Ours end where one more molecule binds by under 30 kT, partly at assumed temperatures, and Cl's and Br's were 56% and 31% too dense in rev-vdW-DF2, though slow sticking may limit the measured ones. Against 2 measured falls of binding with coverage on Ru, the mean absolute error was 0.18 eV (41% of the mean size) in rev-vdW-DF2, 0.15 (34%) in r²SCAN+rVV10, 0.18 (40%) in optB88-vdW and 0.07 (16%) in RPBE. So rev-vdW-DF2 met our pass mark (20% in the layers, and 0.2 eV and 50% in the falls). No measured case was of a large ligand, or on Mo or a compound.", "For 42 random fragments and faces, a search twice as long from another seed differed by 0.010 eV a copy on average over 216 counts (4% of their mean change with coverage), and 0.24 at worst, where no atom of the slab had moved by over 0.8 Å. Where one had, it was 0.037 eV a copy on average over 69 counts (11% of their mean change with coverage), and 0.23 at worst.", "In 54 random cases with no spin in the narrower cells, VASP's r²SCAN+rVV10 gave the changes in a copy's mean energy with coverage within 0.011 eV of this program's on average (2.4% of their mean size), and 0.05 eV at worst."], "search": "At each count the learned potential PET-MAD began 64 to 96 relaxations, of ordered and random arrangements and of changes to the lowest. Another learned potential also ranked the lowest, with short anneals. DFT relaxed up to 5 of each count, and a lower one may exist.", "reaction": "SiH4(g) → SiH3* + 0.5 H2(g)", "how_to_read": "A further copy's energy is the mean for those added since the row before. Structures have z from the clean slab's highest atom, and leave out H. Distances between copies leave out H. Only the last listed copy vibrates, with everything else still, and it needn't be a typical one.", "clean_face_in_rev-vdW-DF2": {"sides_Å": [[12.21, 0.0], [-3.64, 9.48]], "repeats_of_its_smallest_cell": 3, "work_function_eV": 4.92, "highest_atoms_Å": "Ni -0.80 9.46 -1.69; Ni 4.48 6.30 -1.69; Ni 9.76 3.14 -1.69; Ni 3.29 2.61 -1.37; Ni 4.93 8.94 -1.37; Ni -2.00 5.78 -1.37; Si 1.27 3.45 -0.60; Si 6.56 0.29 -0.60; Si 8.20 6.61 -0.60; Ni 5.72 2.53 -0.51; Ni 7.36 8.85 -0.51; Ni 0.44 5.69 -0.52; Si 0.93 0.04 -0.30; Si 2.57 6.36 -0.30; Si 7.86 3.20 -0.30; Si 4.21 4.40 -0.20; Si 9.50 1.24 -0.20; Si -1.07 7.57 -0.20; Ni 1.14 8.19 -0.25; Ni 6.43 5.03 -0.25; Ni -0.50 1.86 -0.25; Si 4.20 0.91 0.00; Si 5.84 7.23 0.00; Si -1.08 4.07 0.00"}, "layers": [{"copies": 1, "per_nm²": 0.9, "each_further_copy_eV": {"rev-vdW-DF2": -0.88, "r²SCAN+rVV10": -0.97, "optB88-vdW": -0.89, "RPBE": -0.53, "range": "0.44 eV, 54% of their mean size (0.09 eV without RPBE)", "signs": "agree"}, "in_rev-vdW-DF2": {"copies_by_their_bonds": {"Si to 1 Si": 1}, "bonds_to_the_slab_Å": {"Si–Si": "2.35"}, "mean_bader_charge_e": 0.07, "work_function_eV": 4.89, "largest_move_of_a_slab_atom_Å": 0.09, "the_last_copy's_wavenumbers_cm-1": "60 75 113 283 472 476 827 898 904 2122 2139 2151", "structure_Å": "Si 3.64 1.06 2.35"}}, {"copies": 3, "per_nm²": 2.6, "each_further_copy_eV": {"rev-vdW-DF2": -0.87, "r²SCAN+rVV10": -1.0, "optB88-vdW": -0.85, "RPBE": -0.47, "range": "0.53 eV, 66% of their mean size (0.15 eV without RPBE)", "signs": "agree"}, "mean_of_all_copies_eV": {"rev-vdW-DF2": -0.87, "r²SCAN+rVV10": -0.99, "optB88-vdW": -0.86, "RPBE": -0.49}, "in_rev-vdW-DF2": {"copies_by_their_bonds": {"Si to 1 Si": 2, "H to 1 Ni; Si to 1 Ni and 1 Si": 1}, "bonds_to_the_slab_Å": {"H–Ni": "1.71", "Si–Ni": "2.53", "Si–Si": "2.31 to 2.35"}, "to_the_nearest_other_copy_Å": "5.11 to 5.69", "mean_bader_charge_e": 0.03, "work_function_eV": 4.67, "largest_move_of_a_slab_atom_Å": 0.19, "the_last_copy_is_bonded": "Si to 1 Si", "the_last_copy's_wavenumbers_cm-1": "60 72 103 283 468 476 826 895 904 2114 2134 2144", "structure_Å": "Si 5.24 7.41 2.34; Si 0.57 9.47 2.04; Si 10.55 4.25 2.34"}}, {"copies": 4, "per_nm²": 3.5, "each_further_copy_eV": {"rev-vdW-DF2": -0.63, "r²SCAN+rVV10": -0.78, "optB88-vdW": -0.56, "RPBE": -0.02, "range": "0.76 eV, 153% of their mean size (0.22 eV without RPBE)", "signs": "too near zero to tell"}, "mean_of_all_copies_eV": {"rev-vdW-DF2": -0.81, "r²SCAN+rVV10": -0.94, "optB88-vdW": -0.79, "RPBE": -0.37}, "in_rev-vdW-DF2": {"copies_by_their_bonds": {"Si to 1 Si": 2, "H to 1 Ni; Si to 1 Ni and 1 Si": 2}, "bonds_to_the_slab_Å": {"H–Ni": "1.63 to 1.71", "Si–Ni": "2.37 to 2.50", "Si–Si": "2.31 to 2.35"}, "to_the_nearest_other_copy_Å": "3.81 to 5.02", "mean_bader_charge_e": 0.0, "work_function_eV": 4.59, "largest_move_of_a_slab_atom_Å": 0.25, "the_last_copy_is_bonded": "H to 1 Ni; Si to 1 Ni and 1 Si", "the_last_copy's_wavenumbers_cm-1": "96 193 297 418 465 575 693 888 1308 1480 2113 2129", "structure_Å": "Si 3.53 1.44 2.33; Si 10.53 4.31 2.33; Si 5.93 6.31 2.04; Si 2.34 7.54 1.70"}}, {"copies": 5, "per_nm²": 4.3, "each_further_copy_eV": {"rev-vdW-DF2": -0.55, "r²SCAN+rVV10": -0.67, "optB88-vdW": -0.43, "RPBE": 0.07, "range": "0.74 eV, 172% of their mean size (0.24 eV without RPBE)", "signs": "differ, but only by RPBE's"}, "mean_of_all_copies_eV": {"rev-vdW-DF2": -0.76, "r²SCAN+rVV10": -0.89, "optB88-vdW": -0.71, "RPBE": -0.29}, "in_rev-vdW-DF2": {"copies_by_their_bonds": {"H to 1 Ni; Si to 1 Ni and 1 Si": 2, "Si to 1 Si": 2, "H to 1 Ni; Si to 2 Ni and 2 Si": 1}, "bonds_to_the_slab_Å": {"H–Ni": "1.63 to 1.71", "Si–Ni": "2.30 to 2.49", "Si–Si": "2.32 to 2.87"}, "to_the_nearest_other_copy_Å": "3.78 to 4.32", "mean_bader_charge_e": 0.01, "work_function_eV": 4.55, "largest_move_of_a_slab_atom_Å": 0.27, "the_last_copy_is_bonded": "H to 1 Ni; Si to 2 Ni and 2 Si", "the_last_copy's_wavenumbers_cm-1": "122 182 286 421 468 566 725 902 1201 1486 2074 2104", "structure_Å": "Si -1.04 3.15 2.06; Si 7.62 4.40 1.69; Si 5.13 7.76 2.33; Si 3.49 1.40 2.34; Si 0.57 6.68 1.63"}}, {"copies": 6, "per_nm²": 5.2, "each_further_copy_eV": {"rev-vdW-DF2": -0.4, "r²SCAN+rVV10": -0.42, "optB88-vdW": -0.29, "RPBE": 0.28, "range": "0.70 eV, 201% of their mean size (0.13 eV without RPBE)", "signs": "differ, but only by RPBE's"}, "mean_of_all_copies_eV": {"rev-vdW-DF2": -0.7, "r²SCAN+rVV10": -0.81, "optB88-vdW": -0.64, "RPBE": -0.19}, "in_rev-vdW-DF2": {"copies_by_their_bonds": {"Si to 1 Si": 3, "H to 1 Ni; Si to 2 Ni and 2 Si": 3}, "bonds_to_the_slab_Å": {"H–Ni": "1.67", "Si–Ni": "2.30 to 2.39", "Si–Si": "2.37 to 2.86"}, "to_the_nearest_other_copy_Å": "3.64", "mean_bader_charge_e": 0.06, "work_function_eV": 4.67, "largest_move_of_a_slab_atom_Å": 0.3, "the_last_copy_is_bonded": "H to 1 Ni; Si to 2 Ni and 2 Si", "the_last_copy's_wavenumbers_cm-1": "133 190 284 432 468 580 735 900 1225 1485 2102 2114", "structure_Å": "Si 3.24 1.14 2.35; Si 10.16 4.30 2.35; Si 4.88 7.46 2.35; Si 11.16 0.38 1.63; Si 5.88 3.54 1.63; Si 0.60 6.71 1.63"}}, {"copies": 7, "per_nm²": 6.0, "each_further_copy_eV": {"rev-vdW-DF2": 0.1, "r²SCAN+rVV10": -0.08, "optB88-vdW": 0.18, "RPBE": 0.95, "range": "1.03 eV, 315% of their mean size (0.26 eV without RPBE)", "signs": "differ"}, "mean_of_all_copies_eV": {"rev-vdW-DF2": -0.59, "r²SCAN+rVV10": -0.71, "optB88-vdW": -0.53, "RPBE": -0.03}, "in_rev-vdW-DF2": {"copies_by_their_bonds": {"Si to 1 Si": 3, "H to 1 Ni; Si to 1 Ni and 1 Si": 2, "H to 1 Ni; Si to 1 Ni and 3 Si": 1, "H to 1 Ni; Si to 2 Ni and 2 Si": 1}, "bonds_to_the_slab_Å": {"H–Ni": "1.55 to 1.68", "Si–Ni": "2.29 to 2.46", "Si–Si": "2.32 to 2.87"}, "to_the_nearest_other_copy_Å": "3.51 to 3.95", "mean_bader_charge_e": 0.01, "work_function_eV": 4.52, "largest_move_of_a_slab_atom_Å": 0.73, "the_last_copy_is_bonded": "H to 1 Ni; Si to 1 Ni and 1 Si", "the_last_copy's_wavenumbers_cm-1": "131 199 301 430 464 587 720 886 1319 1481 2133 2156", "structure_Å": "Si 9.16 8.31 1.22; Si 0.60 6.74 1.62; Si 3.66 4.49 2.15; Si 5.01 8.20 2.27; Si 3.55 1.00 2.49; Si -1.11 3.22 2.07; Si 7.56 4.24 1.73"}}, {"copies": 8, "per_nm²": 6.9, "each_further_copy_eV": {"rev-vdW-DF2": 0.35, "r²SCAN+rVV10": 0.34, "optB88-vdW": 0.39, "RPBE": 1.2, "range": "0.86 eV, 151% of their mean size (0.05 eV without RPBE)", "signs": "agree"}, "mean_of_all_copies_eV": {"rev-vdW-DF2": -0.47, "r²SCAN+rVV10": -0.58, "optB88-vdW": -0.41, "RPBE": 0.12}, "in_rev-vdW-DF2": {"copies_by_their_bonds": {"Si to 1 Si": 4, "H to 1 Ni; Si to 1 Ni and 1 Si": 2, "H to 1 Ni; Si to 2 Ni and 1 Si": 1, "H to 1 Ni; Si to 1 Ni and 3 Si": 1}, "bonds_to_the_slab_Å": {"H–Ni": "1.55 to 1.68", "Si–Ni": "2.29 to 2.47", "Si–Si": "2.32 to 2.78"}, "to_the_nearest_other_copy_Å": "3.46 to 3.69", "mean_bader_charge_e": 0.0, "work_function_eV": 4.55, "largest_move_of_a_slab_atom_Å": 0.76, "the_last_copy_is_bonded": "H to 1 Ni; Si to 1 Ni and 1 Si", "the_last_copy's_wavenumbers_cm-1": "119 211 307 448 474 611 722 879 1379 1522 2137 2156", "structure_Å": "Si 3.49 4.77 2.02; Si 0.35 6.75 1.66; Si -1.15 3.21 2.06; Si 9.22 8.25 1.15; Si 6.87 0.30 2.05; Si 5.92 7.64 2.54; Si 3.15 1.34 2.37; Si 7.53 4.18 1.71"}}, {"copies": 9, "per_nm²": 7.8, "each_further_copy_eV": {"rev-vdW-DF2": 0.29, "r²SCAN+rVV10": 0.27, "optB88-vdW": 0.54, "RPBE": 1.04, "range": "0.77 eV, 144% of their mean size (0.27 eV without RPBE)", "signs": "agree"}, "mean_of_all_copies_eV": {"rev-vdW-DF2": -0.38, "r²SCAN+rVV10": -0.48, "optB88-vdW": -0.31, "RPBE": 0.23}, "in_rev-vdW-DF2": {"copies_by_their_bonds": {"Si to 1 Ni": 3, "Si to 1 Si": 3, "H to 1 Ni; H to 1 Si; Si to 1 Ni and 3 Si": 3}, "bonds_to_the_slab_Å": {"H–Ni": "1.54", "H–Si": "1.79 to 1.80", "Si–Ni": "2.30 to 2.38", "Si–Si": "2.40 to 2.58"}, "to_the_nearest_other_copy_Å": "3.25 to 3.62", "mean_bader_charge_e": -0.02, "work_function_eV": 4.84, "largest_move_of_a_slab_atom_Å": 0.56, "the_last_copy_is_bonded": "H to 1 Ni; H to 1 Si; Si to 1 Ni and 3 Si", "the_last_copy's_wavenumbers_cm-1": "222 232 271 411 518 617 744 841 994 1512 1680 2125", "structure_Å": "Si -0.85 1.91 2.17; Si 6.08 5.07 2.17; Si 0.80 8.23 2.17; Si 3.47 1.85 2.43; Si 10.40 5.01 2.43; Si 5.11 8.17 2.43; Si -2.99 8.13 1.06; Si 7.58 1.81 1.05; Si 2.30 4.97 1.06"}}, {"copies": 10, "per_nm²": 8.6, "each_further_copy_eV": {"rev-vdW-DF2": 1.74, "r²SCAN+rVV10": 1.8, "optB88-vdW": 1.57, "RPBE": 2.58, "range": "1.01 eV, 53% of their mean size (0.23 eV without RPBE)", "signs": "agree"}, "mean_of_all_copies_eV": {"rev-vdW-DF2": -0.17, "r²SCAN+rVV10": -0.25, "optB88-vdW": -0.12, "RPBE": 0.46}, "in_rev-vdW-DF2": {"copies_by_their_bonds": {"Si to 1 Si": 6, "H to 1 Ni; Si to 1 Ni and 1 Si": 2, "H to 1 Ni; Si to 1 Ni and 2 Si": 1, "Si to 1 Ni and 3 Si": 1}, "bonds_to_the_slab_Å": {"H–Ni": "1.56 to 1.62", "Si–Ni": "2.22 to 2.37", "Si–Si": "2.32 to 2.90"}, "to_the_nearest_other_copy_Å": "2.99 to 3.35", "mean_bader_charge_e": 0.0, "work_function_eV": 4.62, "largest_move_of_a_slab_atom_Å": 0.33, "the_last_copy_is_bonded": "Si to 1 Ni and 3 Si", "the_last_copy's_wavenumbers_cm-1": "186 227 309 383 444 643 838 908 941 2087 2112 2141", "structure_Å": "Si 6.11 7.55 2.63; Si 10.57 4.20 2.48; Si 4.40 1.25 2.51; Si 2.66 8.11 1.47; Si 7.68 4.59 1.54; Si 0.56 1.17 1.69; Si -1.61 7.87 2.26; Si 4.04 4.58 2.41; Si 8.91 1.16 2.28; Si 1.01 5.26 1.57"}}, {"copies": 12, "per_nm²": 10.4, "each_further_copy_eV": {"rev-vdW-DF2": 2.5, "r²SCAN+rVV10": 2.57, "optB88-vdW": 2.85, "RPBE": 3.26, "range": "0.76 eV, 27% of their mean size (0.35 eV without RPBE)", "signs": "agree"}, "mean_of_all_copies_eV": {"rev-vdW-DF2": 0.27, "r²SCAN+rVV10": 0.22, "optB88-vdW": 0.38, "RPBE": 0.93}, "in_rev-vdW-DF2": {"copies_by_their_bonds": {"Si to 1 Si": 5, "Si to 1 Ni": 2, "H to 1 Ni; H to 1 Si; Si to 1 Ni and 2 Si": 1, "Si to 1 Ni and 3 Si": 1, "H to 1 Ni; H to 1 Si; Si to 1 Ni and 3 Si": 1, "H to 1 Ni; Si to 1 Ni and 1 Si": 1, "Si to 1 Ni and 1 Si": 1}, "bonds_to_the_slab_Å": {"H–Ni": "1.54 to 1.56", "H–Si": "1.56 to 1.78", "Si–Ni": "2.24 to 2.42", "Si–Si": "2.31 to 2.83"}, "to_the_nearest_other_copy_Å": "2.77 to 3.71", "contacts_of_bonding_length_between_copies": {"Si–Si": 2, "H–Si": 4}, "mean_bader_charge_e": -0.01, "work_function_eV": 4.63, "largest_move_of_a_slab_atom_Å": 0.66, "the_last_copy_is_bonded": "Si to 1 Si", "the_last_copy's_wavenumbers_cm-1": "185 194 204 461 501 582 833 904 1025 1974 2148 2159", "structure_Å": "Si 2.87 8.59 1.50; Si 3.38 0.43 2.72; Si 3.78 4.90 2.53; Si 2.43 2.88 1.19; Si -2.99 7.94 0.74; Si -0.31 1.89 2.07; Si 7.58 4.61 1.59; Si 6.16 7.38 2.77; Si 6.08 2.05 1.85; Si 9.13 0.90 2.28; Si 0.47 6.08 1.88; Si 10.21 4.57 2.80"}}], "denser_layers": "With 13 copies PET-MAD's relaxations left no such layer: a copy broke up (30 starts); a copy rose out of contact with the slab (1 start); two copies came within bonding distance (1 start). DFT didn't try that count. So the last row is where the search ended, and a real layer may saturate before or after it.", "whether_the_methods_agree_on_further_copies": {"margin_eV": 0.05, "on_each_member's_sign": {"agree": 6, "disagree": 3, "too_close_to_tell": 1}, "on_each_pair's_order": {"agree": 43, "disagree": 1, "too_close_to_tell": 1}}, "run_times": ["a search for a fragment's layers with the learned potential PET-MAD (150 atoms): 3,789 s on 16 vCPUs (AMD EPYC).", "anneals by molecular dynamics, and relaxations with a learned potential, and not DFT, 10 runs (94 to 138 atoms): 98 to 137 s each on one shared H100.", "relaxations with a learned potential, and not DFT, 10 runs (94 to 138 atoms): 1 to 3 s each on one shared H100.", "rev-vdW-DF2 relaxation of a slab in our DFT code, 43 runs (90 to 138 atoms): 38 to 202 s each on 16 vCPUs (AMD EPYC).", "rev-vdW-DF2 single point on a slab in our DFT code, with a search for lower electronic states, 12 runs (90 to 138 atoms): 27 to 321 s each on 16 vCPUs (AMD EPYC).", "r²SCAN+rVV10 single point on a slab in our DFT code, with a search for lower electronic states, 11 runs (90 to 138 atoms): 102 to 193 s each on 16 vCPUs (AMD EPYC).", "optB88-vdW single point on a slab in our DFT code, with a search for lower electronic states, 11 runs (90 to 138 atoms): 40 to 53 s each on 16 vCPUs (AMD EPYC).", "RPBE single point on a slab in our DFT code, with a search for lower electronic states, 11 runs (90 to 138 atoms): 29 to 44 s each on 16 vCPUs (AMD EPYC).", "rev-vdW-DF2 force constants of an adsorbate by finite differences in our DFT code, 10 runs (94 to 138 atoms): 227 to 418 s each on 16 vCPUs (AMD EPYC)."]}